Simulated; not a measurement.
{"formula": "Fe3(PO4)2·8H2O", "space_group": "C2/m", "property": "magnetic ordering temperature, exchange couplings and magnons", "method": {"name": "r²SCAN+U+rVV10 (U = 2.5 eV on Fe) fit to collinear orders' energies, with a classical Monte Carlo", "program": "The DFT code and UppASD 6.0.2", "known_error": "On oxides and fluorides with a U it was mostly too low, and came within a quarter of the measured ordering temperature for 7 of 9 in our first test but only 1 of 11 in a second, where it gave 0.1 to 2 times the measured one, and it was far too high for a ferromagnetic iodide."}, "notes": ["These values belong to the calculated collinear order, which may well not be the real one, and another order would have others.", "The couplings are from the energies of collinear orders, with the relaxed crystal held. 14 runs were made, in cells of up to 74 atoms. The k-meshes have 16 to 36 points.", "The model leaves out anisotropy, which can hold a collinear order against a small gain.", "The Curie–Weiss temperature is much rougher than an ordering temperature, and can have the wrong sign where couplings compete.", "A coupling's neighbours are the number of such pairs that an atom of its first site has, on average.", "With the same couplings, quantum spins S would have mean-field and Curie–Weiss temperatures (S + 1)/S times as large as these classical ones.", "With a U the couplings and magnons may still be too strong. Classical spins order too low, which can hide that in the temperature.", "An element's sites are numbered as they come in the structure.", "The remaining notes are on the crystal's structure and ground state.", "In our tests on oxides, the gap in r²SCAN with a U missed measured ones by 0.5 eV on average, and was about as often too wide as too narrow.", "r²SCAN+U+rVV10 can choose the wrong magnetic order, or give one to a crystal that really has none."], "caution": "Some of these results are doubtful; see the notes after them.", "values": {"curie_temperature_K": null, "mean_field_temperature_K": null, "curie_weiss_temperature_K": -16, "model_keeps_the_order": false, "magnon_bandwidth_meV": null, "mean_spins_with_what_they_induce_μB": {"Fe1": 4.0, "Fe2": 4.0}, "chief_couplings": [{"pair": "Fe2–Fe2", "distance_Å": 2.98, "neighbours": 1, "spins": "opposed", "J_meV": -1.76}, {"pair": "Fe2–Fe2", "distance_Å": 5.56, "neighbours": 2, "spins": "opposed", "J_meV": -1.09}, {"pair": "Fe1–Fe2", "distance_Å": 5.05, "neighbours": 2, "spins": "half opposed", "J_meV": 0.16}, {"pair": "Fe1–Fe2", "distance_Å": 5.23, "neighbours": 4, "spins": "half opposed", "J_meV": -0.23}, {"pair": "Fe1–Fe2", "distance_Å": 6.15, "neighbours": 4, "spins": "half opposed", "J_meV": -0.4}]}, "structure": {"cell": {"a": 10.027, "b": 13.078, "c": 4.693, "beta": 104.25}, "sites": [["Fe", "2a", 0, 0, 0], ["Fe", "4g", 0, 0.3862, 0], ["H", "8j", 0.0399, 0.2137, 0.2894], ["H", "8j", 0.1295, 0.0845, 0.6343], ["H", "8j", 0.1317, 0.2971, 0.49], ["H", "8j", 0.1905, 0.1318, 0.9463], ["P", "4i", 0.3135, 0, 0.3753], ["O", "4i", 0.1563, 0, 0.3676], ["O", "4i", 0.3919, 0, 0.6985], ["O", "8j", 0.103, 0.1196, 0.7984], ["O", "8j", 0.1045, 0.2695, 0.29], ["O", "8j", 0.157, 0.4014, 0.7803]], "relaxed_in": "r²SCAN+U+rVV10 (U = 2.5 eV on Fe)", "starting_structure": "a measured one from the Crystallography Open Database"}, "measured": ["The measured magnetic order is antiferromagnetic, by neutron diffraction (quoted by Poienar et al., Materials, 2022).", "A real order can be non-collinear, or repeat over a longer distance than any of the few arrangements that are calculated."], "ground_state": {"method": "r²SCAN+U+rVV10", "program": "dft", "energy_above_hull_meV_per_atom": 0, "magnetic_order": "ferrimagnetic", "kind_of_order_is_decided_in_this_method": false}, "notes_on_the_results": {"notes": ["They are fitted to E = −Σ J e·e over pairs of unit vectors, so a positive J favours parallel spins. There are 7 couplings, out to 6.1 Å, which take in those of longer bonds. Of the couplings, 2 are too small to tell from none, and taken as none. The fit misses the energies by 0.01 meV per spin, where those energies span 3.4 meV per spin.", "All of one atom's couplings add up to: Fe1 0.00, Fe2 +3.94 meV. In such a sum each counts as positive where it favours this order. In the model, parallel spins lie 3.4 meV per spin above this order, with the structure held.", "Cooled in UppASD, the model ends in a spiral or canted state, 0.18 meV per spin below this order. That gain is 11.8% of the cooled state's energy. In that state the Fe1–Fe2 pairs at 6.15 Å that are parallel in this order have a mean cosine of −0.16, and the Fe1–Fe2 pairs at 6.15 Å that are opposed in this order have a mean cosine of −0.16.", "In a classical Monte Carlo (UppASD) the cooled state orders at 3.2 K, against 15 K in mean field. Since that state isn't the collinear order that was calculated, neither of its temperatures is given as a value. Many other orders have almost the same energy, and the order in which the simulated sample began may only be frozen in, so the Monte Carlo's figure is an upper bound. In a ferrimagnet the Curie–Weiss temperature describes only the susceptibility far above the transition, and says little about the transition itself.", "The remaining notes are on the crystal's structure and ground state.", "The magnetic order is undecided, since the lowest states are too close to rank with confidence.", "In rougher runs, whose k-points may differ, another magnetic order has nearly the lowest one's energy, and a gap in r²SCAN+U+rVV10 that is about 0.4 eV narrower."]}, "run_times": {"this_property": ["r²SCAN+U+rVV10 single point, 14 runs (spin-polarised): from 12 s (37 atoms, 36 k-points) to 35 s (74 atoms, 18 k-points) on 16 vCPUs (AMD EPYC), summing to 4.7 min.", "UppASD, classical Heisenberg Monte Carlo temperature scan with the model's ground state (3 spins and 13 couplings per cell, supercells of some thousands of spins): 33 s on 16 vCPUs (AMD EPYC).", "Together these used 84 vCPU-minutes."]}}